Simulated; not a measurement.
{"formula": "Y2Pt12Si7", "space_group": "P-3", "property": "plasma frequency and Fermi velocity", "method": {"name": "r²SCAN", "program": "The DFT code and BoltzTraP2 26.3.1", "known_error": "In our tests on 28 metals, its plasma frequencies missed the measured ones by 13% in the median and were mostly too high, most of all in the magnets Fe and FeSn, at 1.7 and 2.6 times the measured."}, "notes": ["BoltzTraP2 interpolated the bands from 2474 irreducible k-points. The sums over the Fermi surface are at 300 K, without spin–orbit coupling. The plasma frequency is Drude's, unscreened. All electrons are taken to have one mean free path λ, which isn't calculated. Correlations that make electrons heavier are left out."], "structure": {"cell": {"a": 9.886, "c": 3.925}, "sites": [["Y", "2d", "1/3", "2/3", 0.2527], ["Pt", "6g", 0.0741, 0.4537, 0.7503], ["Pt", "6g", 0.113, 0.2603, 0.2562], ["Si", "1a", 0, 0, 0], ["Si", "6g", 0.1163, 0.7118, 0.7523]], "relaxed_in": "r²SCAN", "starting_structure": "a calculated one from the Alexandria database"}, "values": {"plasma_frequency_eV": 2.35, "rms_fermi_velocity_1e5_m_per_s": 3.91, "resistivity_times_mean_free_path_1e-16_ohm_m2": 36.5, "lowest_plasma_frequency_eV": 1.9, "highest_plasma_frequency_eV": 3.06, "resistivity_times_mean_free_path_along_best_axis_1e-16_ohm_m2": 22.3, "resistivity_times_mean_free_path_along_worst_axis_1e-16_ohm_m2": 53.4}, "ground_state": {"method": "r²SCAN", "program": "dft", "energy_above_hull_meV_per_atom": 10, "magnetic_order": "none"}, "notes_on_the_results": {"notes": ["The plasma frequency is 1.90 eV in the ab plane and 3.06 along c, with a root mean square of 2.35. On their own k-mesh, these sums have 0.22 states per eV and atom at the Fermi level.", "The resistivity times λ is 53.4 × 10⁻¹⁶ Ω m² in the ab plane and 22.3 along c, with a harmonic mean of 36.5."]}, "run_times": {"this_property": ["r²SCAN single point with band energies, 12 runs (21 atoms, 160 k-points): from 10 s (bands at 55 k-points) to 82 s (bands at 320 k-points) on 16 vCPUs, summing to 10 min.", "BoltzTraP2, band interpolation and Boltzmann transport, 5 runs (21 atoms, 8 bands): from 3 s (55 irreducible k-points) to 30 s (2,474 irreducible k-points) on 4 vCPUs (AMD EPYC), summing to 46 s.", "Together these used 2.8 vCPU-hours."]}}